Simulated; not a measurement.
{"formula": "Y11Mg9Zn4", "space_group": "Cmmm", "property": "orbital make-up of the electronic states", "method": {"name": "r²SCAN, with Löwdin's projections of the states", "program": "our DFT code", "known_error": "In our tests on 61 crystals, our DFT code and VASP agreed within 0.05 eV on a centre and 1 point on a share nine times in ten, but another choice of orbitals often changes a share by 10 to 60% of itself, and typically moves a centre by 0.1 eV, or by 0.3 for an early metal's d and 0.7 for a metal's p."}, "notes": ["Our DFT code projects the states on free atoms' orbitals, made orthogonal by Löwdin's method, and our own script averages over energy, so counts and shares are approximate.", "A shell's centre is the mean energy of the middle 80% of its filled states, over all its element's atoms, and its marks are the means around their 10% and 90% points. Its count includes its share of the bonds, so a formally empty shell has one too.", "In our tests against measurement (in arXiv:1505.05245 and arXiv:2007.11150), r²SCAN put the d states of Zn and Cd 1.6 to 3.2 eV too high.", "Energies are from the Fermi level, and states are counted down to −17 eV. A shell may have gaps between its marks, so its centre is a mean and needn't be a level. Weight in a distant band can pull a mark far out, and the centre too.", "Densities of states are of both spins, and are converged to about 5%, except beside narrow peaks and in dips. Those at the Fermi level are averaged over about 0.1 eV, so beside a steep edge they take in its tail.", "The rest of the states lies in shells that aren't named, such as most elements' outer s, or in no orbital, as between the atoms. Most metals' empty p shells aren't projected on, so their neighbours' counts and shares take in part of that weight.", "The d shell of Y is wide enough to take in part of the neighbours' states, so its weight in the filled states and at the Fermi level can be too high."], "caution": "The crystal's structure or ground state is in some doubt; see the notes after the results.", "structure": {"cell": {"a": 14.802, "b": 22.305, "c": 3.769}, "sites": [["Y", "2a", 0, 0, 0], ["Y", "4g", 0.2954, 0, 0], ["Y", "4i", 0, 0.1599, 0], ["Y", "4i", 0, 0.3638, 0], ["Y", "8p", 0.2463, 0.1691, 0], ["Mg", "2c", 0.5, 0, 0.5], ["Mg", "8q", 0.1089, 0.2585, 0.5], ["Mg", "8q", 0.141, 0.0733, 0.5], ["Zn", "8q", 0.1448, 0.4036, 0.5]], "relaxed_in": "r²SCAN", "starting_structure": "a calculated one from the Alexandria database"}, "values": {"filled_shells": {"Y 4d": {"electrons_per_atom": 2.5, "centre_eV": -1.22, "lower_mark_eV": -3.4, "upper_mark_eV": -0.2}, "Zn 3d": {"electrons_per_atom": 9.9, "centre_eV": -7.26, "lower_mark_eV": -7.3, "upper_mark_eV": -7.2}}, "states_at_the_fermi_level_per_eV_per_atom": 0.82, "mean_states_per_eV_per_atom_in_ranges_from_the_fermi_level": {"−1.5 to 0 eV": 0.76, "−0.3 to 0 eV": 0.97, "0 to 0.3 eV": 0.8, "0 to 1.5 eV": 0.74}, "shares_at_the_fermi_level_percent": {"Y 4d": 73, "the rest": 27}, "states_at_the_fermi_level_per_eV_per_atom_of_its_element": {"Y 4d": 1.3, "Zn 3d": 0.016}}, "ground_state": {"method": "r²SCAN", "program": "our DFT code", "energy_above_hull_meV_per_atom": 16, "magnetic_order": "ferromagnetic"}, "notes_on_the_results": {"notes": ["Within 1.5 eV of the Fermi level the density of states, per eV and atom and averaged over about 0.1 eV, is highest (1.02) at −0.20 eV. Within 1.5 eV of the Fermi level it is lowest (0.47) at the lower end of that range.", "The remaining notes are on the crystal's structure and ground state.", "DFT often gives a metal weak moments that the real one lacks, so this one's may not be real."]}, "run_times": {"this_property": ["Our DFT code, r²SCAN single point with density of states (24 atoms, 90 k-points, 612-point k-mesh for the density of states, spin-polarised): 3.6 min on 16 vCPUs (AMD EPYC)."]}}